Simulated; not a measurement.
{"formula": "La2ScAlO6", "space_group": "P2_1/c", "property": "point defect", "of": {"defect": "F on O's site", "site": ["O", "4e", 0.1869, 0.0118, 0.2605]}, "method": {"name": "r²SCAN supercell at one k-point, searched from several starting structures in PBEsol, corrected for its size, and set against HSE06's band edges", "program": "VASP 6.6.1, with our DFT code for the band edges and the permittivity, and pydefect 0.10.1 for the correction"}, "notes": ["Charges from +1 to −1 were calculated, in a supercell of 80 atoms whose images lie 11.1 Å apart. There, at one mean-value k-point, away from Γ, VASP relaxed twelve defect structures with PBEsol, and then, with r²SCAN, the best at each charge that the defect held. A relaxation stops, often at its first step in the second functional, once it is predicted to gain under 4 meV more in the first or 8 meV in the second, and that gain is counted. One that runs out of steps may have up to 50 meV left. The size correction (after Kumagai and Oba) uses a static permittivity of 26 to 30 by axis. Of three sites it is on the one that is lowest at a charge of +1, by 0.04 and 0.04 eV in PBEsol. Its other charges were started only there, and on another site its levels may differ.", "The remaining notes are on the crystal's structure and ground state.", "The gap in r²SCAN is typically 20 to 30% too narrow, by our tests."], "caution": "Some of these results are doubtful; see the notes after them.", "structure": {"cell": {"a": 5.555, "b": 5.548, "c": 9.593, "beta": 125.12}, "sites": [["La", "4e", 0.257, 0.0227, 0.7509], ["Sc", "2a", 0, 0, 0], ["Al", "2d", 0.5, 0, 0.5], ["O", "4e", 0.1869, 0.0118, 0.2605], ["O", "4e", 0.2743, 0.7136, 0.0391], ["O", "4e", 0.3273, 0.2322, 0.0394]], "relaxed_in": "r²SCAN", "starting_structure": "a calculated one from the Alexandria database"}, "values": {"host_band_gap_eV": 5.91, "stable_charges": [1, 0], "further_charges_may_be_stable": true, "transition_levels": [{"charges": "+1/0", "above_valence_band_eV": null, "below_conduction_band_eV": null}], "formation_energy_with_fermi_level_at_valence_band_top_eV": {"+1": -3.6, "0": null}, "formation_energy_with_fermi_level_in_mid_gap_eV": -0.64, "growth_for_these_energies": {"favours_the_defect": "most", "chemical_potentials_from_elements_at_0_K_eV": {"F": -5.73, "O": -5.55}, "in_equilibrium_with": ["the phases into which the crystal would decompose, in its place", "solid LaAlO₃ from the Materials Project", "solid LaScO₃ from the Materials Project", "solid LaAl₃ from the Materials Project", "solid Sc₂O₃ from the Materials Project", "solid LaOF from the Materials Project"]}, "unpaired_electrons": {"+1": 0, "0": 1}}, "ground_state": {"method": "r²SCAN", "program": "our DFT code", "energy_above_hull_meV_per_atom": 17, "magnetic_order": "none"}, "notes_on_the_results": {"notes": ["Aligned by the mean electrostatic potential, HSE06's valence-band top lies 0.74 eV below r²SCAN's, and its conduction-band bottom 0.29 eV above r²SCAN's, whose gap is 4.88 eV with the supercell's settings. Unless it is said below, a deep level stays put while those edges move, so its depth changes by that edge's shift.", "It isn't known whether the defect can turn negative.", "At a charge of +1, it has 1 Al at 2.05 Å, 1 Sc at 2.18 Å and 2 La at 2.51 to 2.73 Å, where O had 1 Al at 1.93 Å, 1 Sc at 2.08 Å and 2 La at 2.41 to 2.62 Å. At a charge of 0 the defect has the localised electron. 48% of its orbital is on one La, with 38% on one Sc nearby. The La's 11 bonds to O, of 2.41 to 3.31 Å, change by between −0.08 and +0.15 Å, and its bond to F, of 2.51 Å, lengthens by 0.02 Å.", "These energies put the crystal 17 meV per atom above its competing phases of other formulas, which is within the functional's error, so it is taken as level with them, which narrows the chemical potentials' range or fixes them.", "The following capture's numbers are only for information, and aren't settled, since the energy of one of its two charges isn't. At a charge of 0 the defect can capture a hole from the valence-band top, which frees 5.17 eV. The atoms then move, by 2.6 amu^½ Å in mass-weighted distance, and give 0.82 eV to phonons, so the emission peaks at 4.36 eV. Of that relaxation, 0.30 eV is the correction for the cell's size, mostly for the ions' polarisation beyond it. The motion and its forces are only those within the cell. By the forces that set off that motion, the phonons' mean energy is 60 meV, and so the Huang–Rhys factor is 14. That makes the band 0.52 eV wide at half its height in the cold, and 0.57 eV at 300 K. The two states' parabolas cross 5.8 eV up, which is the classical barrier to capture without light. Any error in HSE06's gap passes into these energies.", "Much of the conduction-band bottom lies on La, whose 4f levels r²SCAN misplaces, so the defect's levels are less sure than usual. Not every starting structure settled in the search for a distortion that traps an electron at a charge of +1, so a lower state at a charge of 0 may have been missed. At a charge of −1 the extra electrons spread widely from each of the search's usual starting structures that settled in PBEsol, whose conduction band lies too low. So four distorted starting structures were relaxed again at a k-point where that band lies 0.10 eV higher. None gave a settled structure with those electrons localised in the gap. A DX centre isn't ruled out.", "At a charge of 0 the electron settles on La, whose empty 4f levels r²SCAN puts too low, so that charge's energy and levels aren't settled.", "These numbers aren't settled, and are only for information. With the Fermi level at the valence-band top, the formation energy came out at 1.57 eV at a charge of 0. A localised carrier's energy is from an orbital of the distorted cell without it, and moves with its band edge from r²SCAN to HSE06. Counted from the valence-band top, the runs put the level (+1/0) at 5.17 eV.", "F₂ and O₂ are taken as no richer than at 1000 K and 1 bar, and all else is at 0 K. With the Fermi level less than 3.60 eV above the valence-band top its energy is below zero, so it would form until it had pushed the Fermi level back.", "Only the nearest neighbours are listed, so longer bonds may be left out. HSE06 often makes so wide a gap too narrow, by a few tenths of an eV or, in the widest, by over 2 eV, so levels may lie further from one edge or both than is given, and one just inside the true gap may be missed. The edges' error also passes into the formation energies of charged states, and of those with a shallow or localised carrier."], "on_the_method": {"known_error": "Twenty donors' levels were 0.15 eV from measured ones on average, but the seven deeper than 0.1 eV were 0.4 off and the worst 1.4; formation energies were 0.5 eV off for Schottky and Frenkel pairs, nearly all in halides, and a like calculation of neutral oxygen vacancies was 0.8 eV off."}}, "run_times": {"this_property": ["Our DFT code, r²SCAN single point (20 atoms, 36 k-points): 9 s on 4 vCPUs (Intel Xeon).", "Our DFT code, HSE06 single point with band energies (20 atoms, 24 k-points, bands at 4 k-points): 1.7 min on 16 vCPUs (AMD EPYC).", "Our DFT code, r²SCAN single point with band energies (20 atoms, 72 k-points, bands at 4 k-points): 17 s on 4 vCPUs (Intel Xeon).", "Our DFT code, r²SCAN DFPT Γ-point phonons, permittivity and Born charges with their ground state (20 atoms, 36 k-points, further k-points of its own for the field's response): 44 s on 16 vCPUs (AMD EPYC).", "pydefect, finite-size charge corrections, 17 runs: 2 to 3 s each on 4 vCPUs, summing to 38 s.", "Its runs, timed or not, include those on the perfect crystal, and any on an element, but not those behind its hull of competing phases."]}}